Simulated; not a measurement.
{"formula": "Na3Li2TcO6", "space_group": "C2/m", "property": "refractive index and optical absorption", "method": {"name": "r²SCAN by independent particles, moved to HSE06's gap, without excitons, local fields, phonons or spin–orbit coupling", "program": "dft", "known_error": "In our tests on 54 crystals with direct gaps over 1.2 eV, it missed the refractive index measured below the gap by 3% on average, while Abbe numbers were about a quarter too high, and absorption near the edge was often only half the measured."}, "notes": ["The onsets share the error of HSE06's gap. In our tests on 25 oxides of early transition metals to which it gave 2 to 4 eV, HSE06 missed the measured gap, mostly an edge of absorption, by 0.4 eV on average, and was usually too wide.", "Coordinates of k are in the reciprocal axes of the conventional cell.", "The remaining notes are on the crystal's structure and ground state.", "The gap in r²SCAN is typically 20 to 30% too narrow, by our tests."], "structure": {"cell": {"a": 5.226, "b": 9.051, "c": 5.495, "beta": 108.38}, "sites": [["Na", "2a", 0, 0, 0], ["Na", "4g", 0, 0.3224, 0], ["Li", "4h", 0, 0.1669, 0.5], ["Tc", "2d", 0, 0.5, 0.5], ["O", "4i", 0.2738, 0, 0.7062], ["O", "8j", 0.218, 0.3511, 0.7048]], "relaxed_in": "r²SCAN", "starting_structure": "a calculated one from the Alexandria database"}, "values": {"refractive_index_at_long_wavelengths": 2.31, "electronic_permittivity": 5.33, "refractive_index_at_589_nm": 2.57, "refractive_index_at_589_nm_by_polarisation": {"nearly perpendicular to the ab plane": 2.48, "along b": 2.61, "at 9° from a": 2.63}, "birefringence_at_long_wavelengths": 0.101, "birefringence_at_589_nm": 0.159, "abbe_number": null, "onset_of_direct_absorption_at_1_per_μm_eV": 2.86, "onset_above_band_gap_eV": 0.2, "onset_of_direct_absorption_at_10_per_μm_eV": 2.99, "direct_absorption_at_589_nm_per_μm": 0, "efficiency_of_an_ideal_solar_cell_0.5_μm_thick_by_direct_absorption_percent": 6.0}, "ground_state": {"method": "r²SCAN", "program": "dft", "energy_above_hull_meV_per_atom": 12, "magnetic_order": "none"}, "notes_on_the_results": {"notes": ["Every transition is moved up by 0.92 eV, which makes the least direct gap 2.75 eV, as in HSE06. The band gap in HSE06 is 2.66 eV, and without phonons nothing is absorbed between the two.", "The transition across r²SCAN's least direct gap, at the zone-boundary point k = (0.5, 0.5, −0.5), is forbidden or nearly so: its Kane energy 2|p|²/m is under 0.01 eV. No transition at that point up to 3.0 eV higher has a mean Kane energy of 1 eV.", "The polarisations' onsets lie close together: their spread, from where one reaches 1 per μm to where all do, is 0.03 eV.", "Up to 10 eV, the mean ε₂, smoothed by 0.1 eV, has peaks of 9.9 at 3.4 eV, 11 at 4.0 eV, 3.5 at 5.4 eV and 7.8 at 8.4 eV.", "The mean index rises by 0.3110 from 656 to 486 nm, for an Abbe number of 5.1, which doesn't count, since the crystal absorbs at or near those wavelengths.", "Sunlight (AM1.5G) offers 4.4 mA/cm² above the band gap of 2.66 eV, of which a film 500 nm thick on a mirror, with no reflection at its front, absorbs 2.8 by direct transitions. With only the radiative loss of a perfect absorber with that gap, a film's efficiency would be 6.0%."]}, "run_times": {"this_property": ["HSE06 single point with band energies (12 atoms, 84 k-points, bands at 7 k-points): 31 s on 16 vCPUs (Intel Xeon).", "r²SCAN single point with independent-particle optics (12 atoms, 135 k-points, 78 bands, k·p interpolation between the k-points): 85 s on 4 vCPUs (Intel Xeon).", "r²SCAN single point with independent-particle optics (12 atoms, 135 k-points, 1 k-point for the optics, 22 empty bands): 22 s on 4 vCPUs (Intel Xeon).", "Together these used 15 vCPU-minutes."]}}